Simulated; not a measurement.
{"formula": "K4AgZn3F12", "space_group": "Im-3m", "property": "a calculation that gave no result", "of": {"calculation": "magnetocrystalline anisotropy", "settings": {"functional": "r2SCAN", "self-consistent": false}}, "method": {"name": "magnetocrystalline anisotropy, for the crystal as relaxed in r²SCAN", "program": "dft"}, "notes": ["The remaining notes are on the crystal's structure and ground state.", "r²SCAN can choose the wrong magnetic order, or give one to a crystal that really has none."], "caution": "The crystal's structure or ground state is in some doubt; see the notes after the results.", "structure": {"cell": {"a": 8.253}, "sites": [["K", "8c", 0.25, 0.25, 0.25], ["Ag", "2a", 0, 0, 0], ["Zn", "6b", 0, 0.5, 0.5], ["F", "12d", 0.25, 0, 0.5], ["F", "12e", 0.2635, 0, 0]], "relaxed_in": "r²SCAN", "starting_structure": "a calculated one from the Alexandria database"}, "ground_state": {"method": "r²SCAN", "program": "dft", "energy_above_hull_meV_per_atom": 22, "magnetic_order": "antiferromagnetic"}, "notes_on_the_results": {"notes": ["The anisotropy is not settled, since second variation couldn't be solved, and self-consistent runs alone aren't made for an order of so low a symmetry. The finest k-mesh has 30 points, with a smearing of 0.05 eV.", "The remaining notes are on the crystal's structure and ground state.", "A distortion to a lower symmetry strains the crystal by up to 1.5% and shifts atoms by up to 0.07 Å, which is averaged out in the structure that is given.", "Without a U, the gap in r²SCAN of a compound with moments on an open d shell can be several times too narrow."]}, "run_times": {"this_calculation": ["r²SCAN single point with force-theorem magnetic anisotropy, stopped by an error (40 atoms, 30 k-points, spin-polarised): 2.2 min on 16 vCPUs (Intel Xeon).", "r²SCAN single point (40 atoms, 30 k-points, spin-polarised): 25 s on 16 vCPUs (AMD EPYC).", "pymatgen, Ewald sums of magnetic dipoles: 2 s on 4 vCPUs (Intel Xeon).", "Together these used 42 vCPU-minutes."]}}